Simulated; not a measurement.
{"formula": "CuSnSeF", "space_group": "P4/nmm", "property": "band gap under pressure", "method": {"name": "r²SCAN, from cells of slightly less and more volume with the shape and atoms relaxed, at 0 K", "program": "dft", "known_error": "In our tests of r²SCAN on nine mostly stiff crystals without moments, the gap's dE/d ln V was on average 1.0 eV from the measured one and its dE/dP 7 meV per GPa, though a soft crystal's error per GPa can be many times that."}, "notes": ["The slopes leave out spin–orbit coupling, which can change them.", "The remaining notes are on the crystal's structure and ground state.", "r²SCAN puts Cu's and Ag's filled d levels too high, so such a compound's gap is typically 0.6 to 1.1 eV too narrow, and can close."], "caution": "Some of these results are doubtful; see the notes after them.", "values": {"gap_slope_with_pressure_meV_per_GPa": 11.4, "gap_slope_with_log_volume_eV": -0.8, "least_direct_gap_slope_with_log_volume_eV": -4.73, "hydrostatic_bulk_modulus_GPa": 70.3}, "structure": {"origin_choice": 2, "cell": {"a": 3.959, "c": 9.03}, "sites": [["Cu", "2a", 0.75, 0.25, 0], ["Sn", "2c", 0.25, 0.25, 0.3337], ["Se", "2c", 0.25, 0.25, 0.8288], ["F", "2b", 0.75, 0.25, 0.5]], "relaxed_in": "r²SCAN", "starting_structure": "a calculated one from the Open Quantum Materials Database"}, "ground_state": {"method": "r²SCAN", "program": "dft", "energy_above_hull_meV_per_atom": 111, "band_gap_eV": 0.79, "band_gap_with_spin_orbit_eV": 0.76, "magnetic_order": "none"}, "notes_on_the_results": {"notes": ["With 2% less and more volume (steps of 0.02 in ln V), and the shape and atoms relaxed, the pressure changes by +1.47 and −1.34 GPa, which is a bulk modulus of 70.3 GPa. Each 1% of volume changes a by 0.25% and c by 0.50%.", "The r²SCAN gap changes by +17 meV when squeezed and by −15 meV when stretched, so dE/d ln V is −0.80 eV and dE/dP is 11.4 meV per GPa.", "The least direct gap changes by +97 meV when squeezed and by −92 meV when stretched, so its dE/d ln V is −4.73 eV and its dE/dP is 67.2 meV per GPa.", "A small strain leads to a lower energy, so the structure may be unstable, and these results are for it with its symmetry kept.", "A slope of under 1 eV in the volume is within the method's error, so even its sign is unsure."]}, "run_times": {"this_property": ["r²SCAN relaxation in a fixed cell, 5 runs (8 atoms, 256 k-points): from 11 s (1 step) to 17 s (3 steps) on 4 vCPUs (AMD EPYC), summing to 70 s.", "r²SCAN single point with band energies, 3 runs (8 atoms, bands at 27 k-points): from 7 s (64 k-points) to 11 s (192 k-points) on 4 vCPUs (AMD EPYC), summing to 27 s.", "Together these used 6.5 vCPU-minutes."]}}